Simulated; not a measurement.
{"formula": "Fr2KTaPo4", "space_group": "I-42m", "property": "Bader charges", "method": {"name": "r²SCAN+rVV10, with Bader's analysis of the density", "program": "our DFT code", "known_error": "In our tests on over 100 crystals, our DFT code's and VASP's mean charges of an element differed by 0.01 e in the median, and by about 0.3 e at most, in perchlorates, where our DFT code's match a calculation with all the electrons."}, "notes": ["A Bader charge is not an oxidation state: in a salt it's usually smaller, and in an alloy it also counts how the atoms share the space.", "Our own script averages the atoms' charges, and gives any maximum of the density on a bond between two like atoms of a non-metal or metalloid to those atoms.", "The values leave out spin–orbit coupling.", "The remaining notes are on the crystal's structure and ground state.", "One compound that might be among its lowest competing phases, Ta₂₁Po₁₃ (structure by analogy, space group P6mm, with 136 atoms in its primitive cell), went uncalculated, so the energy above the hull may be too low.", "Nearly all the compounds of Fr and Po from which the hull is built are copies of like elements' compounds, so a missing competing phase is likelier than usual.", "Without spin–orbit coupling, the gap in r²SCAN+rVV10 of a compound of Pb, Bi or Po can be far wider than the real one, as it is in PbTe and Bi₂Te₃.", "With spin–orbit coupling a gap in r²SCAN+rVV10 is usually too narrow, so it needn't be nearer the real one than the gap without."], "structure": {"cell": {"a": 9.429, "c": 8.533}, "sites": [["Fr", "4c", 0, 0.5, 0], ["K", "2a", 0, 0, 0], ["Ta", "2b", 0, 0, 0.5], ["Po", "8i", 0.1658, 0.1658, 0.3163]], "relaxed_in": "r²SCAN+rVV10", "starting_structure": "a guess, made by putting other elements into another crystal's structure, with its cell estimated from like compounds, by learned potentials and a fit to DFT's volumes"}, "values": {"mean_charges_e": {"Fr": 0.74, "K": 0.8, "Ta": 1.31, "Po": -0.9}, "mean_basin_volumes_Å3": {"Fr": 45.4, "K": 25.4, "Ta": 21.1, "Po": 60.5}}, "ground_state": {"method": "r²SCAN+rVV10", "program": "our DFT code", "energy_above_hull_meV_per_atom": 24, "magnetic_order": "none"}, "run_times": {"this_property": ["Our DFT code, r²SCAN+rVV10 single point with Bader charges (8 atoms, 5×5×5 k-mesh): 39 s on 4 vCPUs (Intel Xeon)."]}}